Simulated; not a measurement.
{"formula": "La4GaNTe", "space_group": "Cmcm", "property": "plasma frequency and Fermi velocity", "method": {"name": "r²SCAN+rVV10", "program": "The DFT code and BoltzTraP2 26.3.1", "known_error": "In our tests on 28 metals, its plasma frequencies missed the measured ones by 13% in the median and were mostly too high, most of all in the magnets Fe and FeSn, at 1.7 and 2.6 times the measured."}, "notes": ["BoltzTraP2 interpolated the bands from 1670 irreducible k-points. The sums over the Fermi surface are at 300 K, without spin–orbit coupling. The plasma frequency is Drude's, unscreened. All electrons are taken to have one mean free path λ, which isn't calculated. Correlations that make electrons heavier are left out.", "These are the figures of the magnetic order that is given, and can change much with that order."], "caution": "The crystal's structure or ground state is in some doubt; see the notes after the results.", "structure": {"cell": {"a": 6.899, "b": 16.372, "c": 7.012}, "sites": [["La", "4c", 0, 0.0769, 0.25], ["La", "4c", 0, 0.4102, 0.25], ["La", "8d", 0.25, 0.25, 0], ["Ga", "4c", 0, 0.8837, 0.25], ["N", "4c", 0, 0.2286, 0.25], ["Te", "4c", 0, 0.6081, 0.25]], "relaxed_in": "r²SCAN+rVV10", "starting_structure": "a calculated one from the Alexandria database"}, "values": {"plasma_frequency_eV": 2.12, "rms_fermi_velocity_1e5_m_per_s": 2.62, "resistivity_times_mean_free_path_1e-16_ohm_m2": 32.0, "lowest_plasma_frequency_eV": 1.65, "highest_plasma_frequency_eV": 2.33, "resistivity_times_mean_free_path_along_best_axis_1e-16_ohm_m2": 26.1, "resistivity_times_mean_free_path_along_worst_axis_1e-16_ohm_m2": 49.5, "spin_polarisation_of_current_percent": -10}, "ground_state": {"method": "r²SCAN+rVV10", "program": "dft", "energy_above_hull_meV_per_atom": 105, "magnetic_order": "ferromagnetic", "kind_of_order_is_decided_in_this_method": false}, "notes_on_the_results": {"notes": ["The plasma frequency is 2.33 eV along c, 2.31 along a and 1.65 along b, with a root mean square of 2.12.", "The resistivity times λ is 26.1 × 10⁻¹⁶ Ω m² along c, 28.5 along a and 49.5 along b, with a harmonic mean of 32.0.", "The mean plasma frequency is 1.42 eV for the majority spin and 1.57 eV for the minority spin, which add in squares. In these sums the two spins have 0.37 and 0.34 states per eV and atom, with root-mean-square velocities of 2.44 and 2.81 × 10⁵ m/s. With one relaxation time, the current's spin polarisation is 10%, in favour of the minority spin.", "The remaining notes are on the crystal's structure and ground state.", "The magnetic order is undecided, since the lowest states are too close to rank with confidence. DFT often gives a metal weak moments that the real one lacks, so this one's may not be real."]}, "run_times": {"this_property": ["r²SCAN+rVV10 single point with band energies, 11 runs (14 atoms, 216 k-points, spin-polarised): from 26 s (bands at 42 k-points) to 4.0 min (bands at 557 k-points) on 16 vCPUs, summing to 21 min.", "BoltzTraP2, band interpolation and Boltzmann transport, 5 runs (14 atoms, 17 bands): from 4 s (240 irreducible k-points) to 18 s (1,670 irreducible k-points) on 4 vCPUs (Intel Xeon), summing to 38 s.", "Together these used 5.5 vCPU-hours."]}}